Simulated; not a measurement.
{"material": "Hf0.5Zr0.5O2 with Y on 6.25% of the cation sites and compensating vacancies on 1.56% of the O sites, as a (111) film at +2% biaxial strain", "series": ["Hf0.5Zr0.5O2 with 2 X on cation sites and 1 anion vacancy, in a cell of 32 formula units, as a (111) film at +2% strain: the element X changes", "Hf0.5Zr0.5O2 with 2 Y on cation sites and 1 anion vacancy, in a cell of 32 formula units, as a (111) film: the strain changes", "Fluorite oxides with 2 Y on cation sites and 1 anion vacancy, in a cell of 32 formula units, as a (111) film at +2% strain: the host changes", "Hf0.5Zr0.5O2 with 2n Y on cation sites and n anion vacancies, in a cell of 32 formula units, as a (111) film at +2% strain: the number n changes"], "method": "Plane-wave PAW DFT in our DFT code, with static nuclei, in a neutral periodic cell of 32 formula units, Hf15Zr15Y2O63. Structures were searched with the learned potential PET-MAD, which also proposed the steps, and relaxed on r²SCAN+rVV10's forces at the k-point (¼, ¼, ¼). Values in r²SCAN, PBEsol and LDA are each relaxed again in that functional, on its own lattice, and HSE06's are single points on the r²SCAN+rVV10 structures. Energies, gaps and charges are taken on four k-points that include Γ, after a search for lower electronic states, which also tries spin in the main method, and in the others if the gap is narrow. A gap is between the last filled and the first empty level there, a defect's included. The smooth cutoff is centred at 570 eV, or 510 eV in HSE06. The film is a bulk cell with no surfaces, whose plane is held at this strain from the same composition's stress-free polar phase (positive is tensile). It can stretch and shear out of that plane. The polar phase's long axis is a, its polar and spacer layers alternate along b, and its polar axis is c. Space groups are those of the pure oxides. The starting state was tested for a plateau by relaxing its atoms further, towards 0.001 eV/Å, and then its cell if they moved, and any fall of over 0.5 meV per formula unit was kept. The reversed states and any minimum on a route weren't tested so. The cations are in one fixed quasi-random arrangement. Coordinations are Hoppe's effective ones, with their weighted bond lengths. The dopants' and vacancies' sites aren't searched again in the reversed state, so it can differ in energy. Uniform reversal is a climbing elastic band on which the rows of anions along c are held in step, as is the ions' net shift along a and b. The atoms are otherwise free. A barrier is its top over the starting state. That top wasn't tested for a second unstable direction, so a lower way may lie beside it. The polarisation is half the charge that a reversal moves along c, by Berry phases. Those phases, and the images' and the reversed state's energies, are at (¼, ¼, ¼). The steepest slope is the field along c at which the band's own path would run downhill throughout. Nothing is relaxed in a field, so it only estimates the intrinsic coercive field. Real films switch by nuclei and moving walls, at lower fields. The free path holds no atoms, and its barrier depends on the cell's size. It was searched with PET-MAD, on which its way between the saddles rests. The other methods have only the saddle that is highest in the main one.", "known_errors": ["The checks against measurements give mean differences, for r²SCAN+rVV10 unless another method is named. Our marks were set beforehand. A value's is in brackets, and changes between compositions or stresses have to be within 50% of their size, with 80% going the right way.", "The polarisation by the tetragonal route, against spontaneous ones inferred from Y-doped HfO2 films: 12% off on 3 values (mark 20%). This met our marks.", "That polarisation, against √3 times the remanent one of (111) HfO2 films with Ce, Y or Zr: 2.1 times as large on 5 values (mark 20%); the changes are 46% off; 2 of 2 go the right way. This missed our marks. A remanent value counts only the part of a film that is polar and switches.", "The steepest slope of a uniform reversal's energy against its polarisation, on the route where it's least, against the coercive fields along c of (111) HfO2 films with Ce, Y or Zr: 7.7 times as large on 5 values (mark 50%). This missed our marks. Films switch by nuclei and moving walls.", "Barriers have no measured values. Other dopants weren't checked, nor the effects of vacancies or strain.", "VASP's r²SCAN+rVV10 differs by 4% on 22 barriers (of 74 meV per formula unit on average).", "In undoped crystals, on 24 barriers (of 106 meV per formula unit on average), the differences from the RPA are 5% for r²SCAN+rVV10, 7% for r²SCAN, 5% for PBEsol, 9% for LDA and 12% for HSE06.", "The free path is searched twice, the second time harder, and the lower sound one is kept. ", "Our DFT code warns that the Berry phases' mesh is coarse, but 2×2×4 k-points changed 15 polarisations by 0.3% at most.", "Another quasi-random arrangement of the dopants changed 48 uniform barriers by 11% on average, and 37 meV per formula unit at most."], "starting_state": {"r²SCAN+rVV10": {"a_b_c_A": [5.302, 5.099, 5.125], "angles_deg": [91.4, 91.5, 91.4], "volume_per_cation_site_A3": 34.61, "by_element": {"Y": {"coordination": 6.4, "bond_A": 2.274, "bader_charge_e": 2.25}, "Hf": {"coordination": 6.6, "bond_A": 2.141, "bader_charge_e": 2.73}, "Zr": {"coordination": 6.5, "bond_A": 2.149, "bader_charge_e": 2.69}, "O": {"coordination": 3.3, "bond_A": 2.15, "bader_charge_e": -1.36}}, "mean_anion_shifts_from_fluorite_A": {"tetragonal_along_a": 0.352, "polar_along_c": 0.248, "antipolar_along_c": 0.248}, "mean_stress_in_the_plane_GPa": 6.3}, "gap_eV": {"r²SCAN+rVV10": 3.84, "HSE06": 4.95}}, "uniform_reversal": {"by the tetragonal structure": {"motion": "The threefold oxygens go back through their fluorite sites, and the same layers end polar.", "barrier_meV_per_formula_unit": {"r²SCAN+rVV10": 32.6, "r²SCAN": 31.4, "PBEsol": 30.9, "LDA": 28.9, "HSE06": 33.4}, "polarisation_uC_per_cm2": {"r²SCAN+rVV10": 43.3, "r²SCAN": 41.0, "PBEsol": 44.0, "LDA": 46.3}, "steepest_slope_as_a_field_there_and_back_MV_per_cm": {"r²SCAN+rVV10": [7.5, 6.8], "r²SCAN": [6.7, 5.7], "PBEsol": [7.0, 6.6], "LDA": [7.7, 7.0]}, "reversed_state's_energy_meV_per_formula_unit": {"r²SCAN+rVV10": 10.9, "r²SCAN": 10.5, "PBEsol": 9.9, "LDA": 9.7}, "r²SCAN+rVV10": {"band": "It began as a straight one by the undistorted tetragonal structure, since a band by way of the relaxed tetragonal minimum was higher.", "polarisation_normal_to_the_film_uC_per_cm2": 24.6, "anions'_mean_travel_against_the_cations_A": 0.487, "effective_charge_of_an_anion_over_that_travel_e": -1.95, "images": {"charge_switched_uC_per_cm2": [0.0, 6.4, 12.9, 19.8, 27.1, 37.4, 45.9, 52.3, 61.3, 67.6, 74.3, 80.6, 86.6], "energy_meV_per_formula_unit": [0.0, 4.5, 14.6, 23.6, 26.5, 23.9, 23.2, 28.6, 32.4, 31.0, 24.3, 15.4, 10.9], "largest_force_left_eV_per_A": 0.03}}, "top": {"r²SCAN+rVV10": {"a_b_c_A": [5.27, 5.115, 5.1], "angles_deg": [91.5, 92.1, 91.5], "volume_per_cation_site_A3": 34.32, "by_element": {"Y": {"coordination": 6.7, "bond_A": 2.27, "bader_charge_e": 2.25}, "Hf": {"coordination": 6.2, "bond_A": 2.125, "bader_charge_e": 2.73}, "Zr": {"coordination": 6.2, "bond_A": 2.141, "bader_charge_e": 2.69}, "O": {"coordination": 3.2, "bond_A": 2.14, "bader_charge_e": -1.36}}, "mean_anion_shifts_from_fluorite_A": {"tetragonal_along_a": 0.303, "polar_along_c": -0.091, "antipolar_along_c": -0.09}, "mean_stress_in_the_plane_GPa": 3.5}, "gap_eV": {"r²SCAN+rVV10": 4.04, "HSE06": 5.15}}}, "with the layers changing roles": {"motion": "The spacer layers turn polar as the polar ones turn into spacers. Halfway is the Pbcn structure, or the tetragonal one where the antipolar shift vanishes.", "barrier_meV_per_formula_unit": {"r²SCAN+rVV10": 28.5, "r²SCAN": 26.5, "PBEsol": 26.3, "HSE06": 27.2}, "polarisation_uC_per_cm2": {"r²SCAN+rVV10": 42.7, "r²SCAN": 40.4, "PBEsol": 43.2, "LDA": 45.5}, "steepest_slope_as_a_field_there_and_back_MV_per_cm": {"r²SCAN+rVV10": [7.6, 5.9], "r²SCAN": [7.2, 6.0], "PBEsol": [7.6, 5.7], "LDA": [7.4, 4.7]}, "reversed_state's_energy_meV_per_formula_unit": {"r²SCAN+rVV10": 9.5, "r²SCAN": 7.4, "PBEsol": 9.1, "LDA": 11.7}, "antipolar_shift_near_halfway_A": {"r²SCAN+rVV10": 0.07, "r²SCAN": 0.08, "PBEsol": 0.06, "LDA": 0.04}, "r²SCAN+rVV10": {"polarisation_normal_to_the_film_uC_per_cm2": 24.2, "anions'_mean_travel_against_the_cations_A": 0.48, "effective_charge_of_an_anion_over_that_travel_e": -1.95, "images": {"charge_switched_uC_per_cm2": [0.0, 0.0, 2.3, 6.8, 10.5, 16.5, 22.2, 27.1, 42.1, 56.2, 61.8, 77.6, 85.3], "energy_meV_per_formula_unit": [0.0, 0.1, 0.7, 5.4, 11.2, 20.5, 25.7, 26.8, 23.6, 27.5, 28.4, 16.7, 9.5], "largest_force_left_eV_per_A": 0.07}}, "top": {"r²SCAN+rVV10": {"a_b_c_A": [5.257, 5.128, 5.104], "angles_deg": [91.3, 92.2, 91.5], "volume_per_cation_site_A3": 34.36, "by_element": {"Y": {"coordination": 6.6, "bond_A": 2.276, "bader_charge_e": 2.25}, "Hf": {"coordination": 6.2, "bond_A": 2.123, "bader_charge_e": 2.73}, "Zr": {"coordination": 6.3, "bond_A": 2.142, "bader_charge_e": 2.69}, "O": {"coordination": 3.2, "bond_A": 2.14, "bader_charge_e": -1.36}}, "mean_anion_shifts_from_fluorite_A": {"tetragonal_along_a": 0.304, "polar_along_c": -0.092, "antipolar_along_c": 0.109}, "mean_stress_in_the_plane_GPa": 3.3}, "gap_eV": {"r²SCAN+rVV10": 4.05, "HSE06": 5.17}}}, "across the cation planes": {"motion": "The threefold oxygens go on through a plane of cations, by the Pbcm structure. That moves charge the opposite way to the other two routes.", "barrier_meV_per_formula_unit": {"r²SCAN+rVV10": 159.9, "r²SCAN": 169.9, "PBEsol": 159.9, "LDA": 161.4, "HSE06": 186.9}, "polarisation_uC_per_cm2": {"r²SCAN+rVV10": 70.0, "r²SCAN": 71.5, "PBEsol": 69.7, "LDA": 69.5}, "steepest_slope_as_a_field_there_and_back_MV_per_cm": {"r²SCAN+rVV10": [18.6, 17.1], "r²SCAN": [19.0, 17.6], "PBEsol": [18.9, 17.4], "LDA": [20.0, 18.5]}, "reversed_state's_energy_meV_per_formula_unit": {"r²SCAN+rVV10": -2.5, "r²SCAN": -2.7, "PBEsol": -3.1, "LDA": -3.5}, "r²SCAN+rVV10": {"polarisation_normal_to_the_film_uC_per_cm2": 39.7, "anions'_mean_travel_against_the_cations_A": 0.76, "effective_charge_of_an_anion_over_that_travel_e": -2.02, "images": {"charge_switched_uC_per_cm2": [0.0, 7.7, 17.6, 31.3, 48.3, 67.8, 88.7, 106.5, 120.8, 131.7, 139.9], "energy_meV_per_formula_unit": [0.0, 7.4, 35.7, 89.7, 138.6, 159.5, 138.7, 92.1, 40.5, 7.0, -2.5], "largest_force_left_eV_per_A": 0.05}}, "top": {"r²SCAN+rVV10": {"a_b_c_A": [5.346, 5.042, 5.069], "angles_deg": [92.7, 91.6, 91.5], "volume_per_cation_site_A3": 34.09, "by_element": {"Y": {"coordination": 6.0, "bond_A": 2.277, "bader_charge_e": 2.24}, "Hf": {"coordination": 6.1, "bond_A": 2.124, "bader_charge_e": 2.72}, "Zr": {"coordination": 5.9, "bond_A": 2.134, "bader_charge_e": 2.67}, "O": {"coordination": 3.1, "bond_A": 2.123, "bader_charge_e": -1.35}}, "mean_anion_shifts_from_fluorite_A": {"tetragonal_along_a": 0.343, "polar_along_c": 0.611, "antipolar_along_c": 0.609}, "mean_stress_in_the_plane_GPa": 7.3}, "gap_eV": {"r²SCAN+rVV10": 3.93, "HSE06": 4.95}}}}, "easiest_uniform_route": {"r²SCAN+rVV10": "with the layers changing roles", "r²SCAN": "with the layers changing roles", "PBEsol": "with the layers changing roles", "HSE06": "with the layers changing roles"}, "lowest_free_path_found": {"search": "PET-MAD relaxed 14 paths, towards 3 reversed states. The one that was kept, by its r²SCAN+rVV10 top, began as the route with the layers changing roles, taken as a moving front. It has 3 high summits in PET-MAD, of which r²SCAN+rVV10 refined 1.", "barrier_meV_per_formula_unit": {"r²SCAN+rVV10": 20.5, "r²SCAN": 18.5, "PBEsol": 18.3, "LDA": 16.6, "HSE06": 19.6}, "r²SCAN+rVV10": {"barrier_eV_per_cell": 0.66, "barrier_over_the_lowest_uniform_one": 0.72, "rows_of_oxygen_at_the_top": {"under a fifth of the way": 0, "on their way": 8, "over four fifths of the way": 8}}, "top": {"r²SCAN+rVV10": {"a_b_c_A": [5.251, 5.127, 5.107], "angles_deg": [91.3, 92.3, 91.6], "volume_per_cation_site_A3": 34.33, "by_element": {"Y": {"coordination": 6.7, "bond_A": 2.282, "bader_charge_e": 2.25}, "Hf": {"coordination": 6.2, "bond_A": 2.121, "bader_charge_e": 2.73}, "Zr": {"coordination": 6.4, "bond_A": 2.144, "bader_charge_e": 2.69}, "O": {"coordination": 3.2, "bond_A": 2.14, "bader_charge_e": -1.36}}, "mean_anion_shifts_from_fluorite_A": {"tetragonal_along_a": 0.307, "polar_along_c": -0.101, "antipolar_along_c": 0.115}, "mean_stress_in_the_plane_GPa": 3.0}, "gap_eV": {"r²SCAN+rVV10": 4.16, "HSE06": 5.29}}}, "changes": {"from": "Hf0.5Zr0.5O2 with Y on 6.25% of the cation sites and compensating vacancies on 1.56% of the O sites, as a (111) film at 0% biaxial strain", "the barrier to uniform reversal by the tetragonal structure, in meV per formula unit": {"r²SCAN+rVV10": -15.9, "r²SCAN": -16.9, "PBEsol": -15.0, "LDA": -13.5, "HSE06": -13.5, "methods_agree_on_the_sign": "yes"}, "the barrier to uniform reversal with the layers changing roles, in meV per formula unit": {"r²SCAN+rVV10": -19.6, "r²SCAN": -20.9, "PBEsol": -19.4, "HSE06": -18.6, "methods_agree_on_the_sign": "yes"}, "the barrier to uniform reversal across the cation planes, in meV per formula unit": {"r²SCAN+rVV10": 11.3, "r²SCAN": 10.7, "PBEsol": 9.9, "LDA": 11.9, "HSE06": 10.5, "methods_agree_on_the_sign": "yes"}, "the barrier on the lowest free path found, in meV per formula unit": {"r²SCAN+rVV10": -21.4, "r²SCAN": -22.9, "PBEsol": -21.2, "LDA": -19.6, "HSE06": -20.5, "methods_agree_on_the_sign": "yes"}, "the polarisation that reverses by the tetragonal structure, in μC/cm²": {"r²SCAN+rVV10": -5.5, "r²SCAN": -6.1, "PBEsol": -5.4, "LDA": -5.0, "methods_agree_on_the_sign": "yes"}, "the polarisation that reverses across the cation planes, in μC/cm²": {"r²SCAN+rVV10": 3.5, "r²SCAN": 3.8, "PBEsol": 3.3, "LDA": 3.1, "methods_agree_on_the_sign": "yes"}}, "r²SCAN+rVV10_structure_at_the_top_with_the_layers_changing_roles": {"cell_A": [[10.513, -0.059, -0.18], [-0.222, 10.253, -0.18], [-0.222, -0.059, 10.206]], "fractional_positions": {"Y": "0.0002 0.9947 0.0242; 0.2403 0.5017 0.2757", "Hf": "0.0114 0.9981 0.5248; 0.9947 0.2564 0.7739; 0.0150 0.4935 0.5231; 0.9891 0.7551 0.2786; 0.2605 0.2485 0.5195; 0.2602 0.7495 0.5216; 0.5024 0.2503 0.2814; 0.4905 0.2636 0.7842; 0.5096 0.5226 0.0130; 0.5120 0.4998 0.5237; 0.4931 0.7620 0.2792; 0.7456 0.9834 0.7717; 0.7605 0.2401 0.0099; 0.7597 0.2447 0.5186; 0.7618 0.7429 0.0085", "Zr": "0.9926 0.2531 0.2776; 0.0046 0.5040 0.0184; 0.9958 0.7505 0.7690; 0.2383 0.9916 0.2793; 0.2443 0.9884 0.7723; 0.2355 0.2319 0.0050; 0.2435 0.4948 0.7760; 0.2527 0.7536 0.0257; 0.5009 0.0175 0.0250; 0.5137 0.0032 0.5286; 0.4916 0.7634 0.7786; 0.7414 0.9980 0.2667; 0.7329 0.4969 0.2675; 0.7445 0.4861 0.7689; 0.7567 0.7466 0.5144", "O": "0.1586 0.1116 0.1362; 0.0892 0.1109 0.3800; 0.1744 0.1071 0.6241; 0.1049 0.1240 0.8789; 0.0993 0.3619 0.1415; 0.1429 0.3630 0.4065; 0.1026 0.3674 0.6509; 0.1406 0.3717 0.8954; 0.1585 0.6084 0.1127; 0.0875 0.6158 0.3813; 0.1708 0.6099 0.6265; 0.0931 0.6103 0.8698; 0.1031 0.8564 0.1550; 0.1461 0.8686 0.4050; 0.1019 0.8680 0.6480; 0.1446 0.8662 0.8947; 0.4011 0.1691 0.1220; 0.3448 0.1410 0.3771; 0.4241 0.1422 0.6303; 0.3492 0.1337 0.8763; 0.3987 0.3838 0.3872; 0.3535 0.3812 0.6497; 0.3868 0.3835 0.9135; 0.4061 0.6370 0.1313; 0.3456 0.6549 0.3795; 0.4208 0.6381 0.6270; 0.3509 0.6372 0.8817; 0.3468 0.8902 0.1481; 0.3976 0.8911 0.3988; 0.3549 0.8795 0.6509; 0.3930 0.8867 0.9003; 0.6477 0.1372 0.1383; 0.5967 0.1152 0.3857; 0.6777 0.1032 0.6264; 0.5991 0.1258 0.8815; 0.5557 0.3986 0.1585; 0.6494 0.3663 0.3960; 0.5993 0.3624 0.6467; 0.6401 0.3766 0.9016; 0.6580 0.6273 0.1278; 0.5879 0.6173 0.3814; 0.6721 0.6009 0.6217; 0.6042 0.6270 0.8753; 0.5855 0.8925 0.1530; 0.6480 0.8681 0.3933; 0.6033 0.8639 0.6470; 0.6421 0.8765 0.9027; 0.8942 0.1408 0.1341; 0.8423 0.1368 0.3800; 0.9233 0.1395 0.6241; 0.8502 0.1225 0.8774; 0.8308 0.3842 0.1416; 0.8960 0.3834 0.3968; 0.8545 0.3755 0.6496; 0.8915 0.3663 0.8990; 0.9117 0.6398 0.1250; 0.8353 0.6407 0.3683; 0.9172 0.6345 0.6197; 0.8510 0.6166 0.8830; 0.8408 0.8755 0.1480; 0.8968 0.8829 0.3981; 0.8537 0.8798 0.6450; 0.8850 0.8613 0.8894"}}, "run_times": ["tighter r²SCAN+rVV10 relaxations of the phases in our DFT code, 6 runs (95 atoms): 59 to 121 s each on 8 vCPUs (AMD EPYC, Intel Xeon).", "one route's r²SCAN+rVV10 relaxations and elastic bands in our DFT code, with starts and steps from PET-MAD, 4 runs (95 atoms): 1,072 to 2,256 s each on 8 vCPUs (AMD EPYC, Intel Xeon).", "a search for paths with PET-MAD, and its r²SCAN+rVV10 saddles in our DFT code, 2 runs (95 atoms): 1,172 to 2,307 s each on 16 vCPUs (AMD EPYC, Intel Xeon).", "r²SCAN+rVV10 single points in our DFT code, with a search for lower electronic states and Bader charges (95 atoms): 2,492 s on 8 vCPUs (Intel Xeon).", "the phases, bands and saddle relaxed again in r²SCAN, in our DFT code, with steps from PET-MAD (95 atoms): 1,767 s on 8 vCPUs (AMD EPYC).", "tighter r²SCAN relaxations of the phases in our DFT code (95 atoms): 329 s on 8 vCPUs (AMD EPYC).", "r²SCAN single points in our DFT code, with a search for lower electronic states (95 atoms): 751 s on 8 vCPUs (AMD EPYC).", "the phases, bands and saddle relaxed again in PBEsol, in our DFT code, with steps from PET-MAD (95 atoms): 1,083 s on 8 vCPUs (AMD EPYC).", "tighter PBEsol relaxations of the phases in our DFT code (95 atoms): 161 s on 8 vCPUs (AMD EPYC).", "PBEsol single points in our DFT code, with a search for lower electronic states (95 atoms): 261 s on 8 vCPUs (Intel Xeon).", "the phases, bands and saddle relaxed again in LDA, in our DFT code, with steps from PET-MAD (95 atoms): 3,298 s on 8 vCPUs (Intel Xeon).", "tighter LDA relaxations of the phases in our DFT code (95 atoms): 317 s on 8 vCPUs (Intel Xeon).", "LDA single points in our DFT code, with a search for lower electronic states (95 atoms): 298 s on 8 vCPUs (Intel Xeon).", "HSE06 single points in our DFT code, with a search for lower electronic states (95 atoms): 2,412 s on 16 vCPUs (AMD EPYC).", "r²SCAN+rVV10 single points in our DFT code, with a search for lower electronic states and Berry phases (95 atoms): 3,233 s on 8 vCPUs (Intel Xeon).", "r²SCAN single points in our DFT code, with a search for lower electronic states and Berry phases (95 atoms): 1,950 s on 8 vCPUs (Intel Xeon).", "PBEsol single points in our DFT code, with a search for lower electronic states and Berry phases (95 atoms): 364 s on 8 vCPUs (AMD EPYC).", "LDA single points in our DFT code, with a search for lower electronic states and Berry phases (95 atoms): 437 s on 8 vCPUs (AMD EPYC)."]}